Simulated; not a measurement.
{"formula": "MgGa2SiN4", "space_group": "I-42m", "property": "point defect", "of": {"defect": "Al on Mg's site"}, "method": {"name": "HSE06 supercell at one k-point, with the atoms held where r²SCAN left them after a search in PBEsol, and corrected for its size", "program": "VASP 6.6.1, with our DFT code for the band gap and the permittivities, and pydefect 0.10.1 for the correction", "known_error": "Twenty donors' levels were 0.13 eV from measured ones on average, but the eight deeper than 0.1 eV were 0.3 off and the worst 1.2."}, "notes": ["Charges from +1 to −1 were calculated, in a supercell of 80 atoms whose images lie 9.6 Å apart. There, at one mean-value k-point, away from Γ, VASP relaxed ten defect structures with PBEsol, and then, with r²SCAN, the best at each charge that the defect held. A relaxation stops, often at its first step in the second functional, once it is predicted to gain under 4 meV more in the first or 8 meV in the second, and that gain is counted. One that runs out of steps may have up to 50 meV left. The size correction (after Kumagai and Oba) uses a static permittivity of 8.8 to 9.5 by axis.", "Only the nearest neighbours are listed, so longer bonds may be left out.", "The remaining notes are on the crystal's structure and ground state.", "The gap in r²SCAN is typically 20 to 30% too narrow, by our tests."], "caution": "Some of these results are doubtful; see the notes after them.", "structure": {"cell": {"a": 4.538, "c": 8.505}, "sites": [["Mg", "2a", 0, 0, 0], ["Ga", "4d", 0, 0.5, 0.25], ["Si", "2b", 0, 0, 0.5], ["N", "8i", 0.2211, 0.2211, 0.3793]], "relaxed_in": "r²SCAN", "starting_structure": "a calculated one from the Alexandria database"}, "values": {"host_band_gap_eV": 4.19, "stable_charges": [1, 0], "transition_levels": [{"charges": "+1/0", "above_valence_band_eV": 4.15, "below_conduction_band_eV": 0.05, "kind": "shallow donor"}]}, "ground_state": {"method": "r²SCAN", "program": "our DFT code", "energy_above_hull_meV_per_atom": 29, "magnetic_order": "none"}, "notes_on_the_results": {"notes": ["VASP then ran HSE06 on two of the defect's structures and on the perfect cell, with the atoms held. Those are the states that were stable in r²SCAN or might become so, and the hybrid hasn't tested any other charge. The valence-band top is the perfect cell's highest level, moved by r²SCAN's step from its k-point to the true top, and the gap of 4.2 eV is HSE06's by our DFT code.", "As the Fermi level rises through the gap, the defect's charge goes from +1 to 0. (+1/0) is shallow: no deeper state of its electron was found, and a hydrogen-like model with a calculated band mass of 0.28 free-electron masses binds it by roughly 0.047 eV. No negative state was found to be stable in the gap.", "Counting from the valence-band top, the study from r²SCAN's energies, in the same gap, has (+1/0) shallow, about 0.047 eV from the conduction-band bottom by a hydrogen-like model.", "At a charge of +1, it has 4 N at 1.93 Å, where Mg had 4 N at 2.06 Å.", "In HSE06 some of the charge is in a band at a charge of 0, so that state is left out.", "At a charge of −1 the extra electrons spread widely from each of the search's usual starting structures that settled in PBEsol, whose conduction band lies too low. So three distorted starting structures were relaxed again at a k-point where that band lies 0.91 eV higher. The lowest structure that kept those electrons localised was relaxed in r²SCAN at the usual k-point, and kept them there too.", "These further numbers aren't settled. A state at a charge of 0 isn't counted, since some of the charge is in a band. If it is counted, then by HSE06's own states, at +1 and 0, (+1/0) lies 0.27 eV inside the conduction band. The energy of so spread an electron depends on the cell. At its one k-point, the perfect crystal's lowest empty level lies 0.70 eV above the conduction-band bottom, and the electron gains up to 0.15 eV by exchange with itself.", "A shallow level's depth isn't the hybrid's own, since the model takes its mass and permittivity from the study in r²SCAN. HSE06 often makes so wide a gap too narrow, by a few tenths of an eV or, in the widest, by over 2 eV, so levels may lie further from one edge or both than is given, and one just inside the true gap may be missed."]}, "run_times": {"this_property": ["Our DFT code, r²SCAN single point (8 atoms, 5×5×5 k-mesh): 7 s on 4 vCPUs (AMD EPYC).", "Our DFT code, HSE06 single point with band energies (8 atoms, 75 k-points, bands at 3 k-points): 24 s on 16 vCPUs (AMD EPYC).", "Our DFT code, r²SCAN single point with band energies (8 atoms, 245 k-points, bands at 4 k-points): 8 s on 4 vCPUs (AMD EPYC).", "Our DFT code, r²SCAN DFPT Γ-point phonons, permittivity and Born charges with their ground state (8 atoms, 5×5×5 k-mesh, further k-points of its own for the field's response): 4 s on one H100 GPU.", "pydefect, finite-size charge corrections, 11 runs: 2 to 4 s each on 4 vCPUs, summing to 24 s.", "Its runs, timed or not, include those on the perfect crystal, and the semilocal search for the defect's structures."]}}